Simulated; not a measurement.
{"formula": "Fr2LiBiBr6", "space_group": "Fm-3m", "property": "lattice thermal conductivity", "of": {"temperature_K": 300}, "method": {"name": "the phonons' Boltzmann equation with three-phonon, four-phonon and isotope scattering, and wave-like tunnelling between branches, on forces from r²SCAN+rVV10", "program": "The DFT code, phono3py 4.13 and FourPhonon 1.3, with our own scripts for the force constants", "known_error": "In our tests near 300 K, some in PBEsol, crystals that were too anharmonic for this method or had imaginary modes came out at 0.3 to 4 times the measured value."}, "notes": ["The crystal is taken as perfectly ordered, and any mixing of its elements on one kind of site, as in a solid solution, would usually lower the conductivity, and greatly if their masses differ widely.", "Fr is taken as one isotope, and the defects that radioactive decay leaves in a real crystal, which lower its conductivity, are left out.", "Wavevectors q are in the reciprocal axes of the conventional cell.", "The vibrations are calculated without spin–orbit coupling, which can shift them with such heavy atoms.", "The remaining notes are on the crystal's structure and ground state.", "Nearly all the compounds of Fr from which the hull is built are copies of like elements' compounds, so a missing competing phase is likelier than usual.", "Without spin–orbit coupling, the gap in r²SCAN+rVV10 of a compound of Pb, Bi or Po can be far wider than the real one, as it is in PbTe and Bi₂Te₃.", "With spin–orbit coupling a gap in r²SCAN+rVV10 is usually too narrow, so it needn't be nearer the real one than the gap without."], "caution": "Some of these results are doubtful; see the notes after them.", "values": {"conductivity_W_per_m_K": null}, "structure": {"cell": {"a": 11.126}, "sites": [["Fr", "8c", 0.25, 0.25, 0.25], ["Li", "4a", 0, 0, 0], ["Bi", "4b", 0.5, 0.5, 0.5], ["Br", "24e", 0.2444, 0, 0]], "relaxed_in": "r²SCAN+rVV10", "starting_structure": "a guess, made by putting other elements into another crystal's structure, with its cell estimated from like compounds, by learned potentials and a fit to DFT's volumes"}, "ground_state": {"method": "r²SCAN+rVV10", "program": "dft", "energy_above_hull_meV_per_atom": 0, "magnetic_order": "none"}, "notes_on_the_results": {"notes": ["The conductivity isn't settled, since in displacements as large as thermal motion's at 300 K the cubic forces are 30.2% of the harmonic ones, and we trust force constants of the lattice at rest only up to 30%. The fitted force constants give no imaginary phonon.", "Its phonons' widths are on average 17.1% of their frequencies, counting none as over 100%, where we trust this perturbation theory only up to 8%. Without four-phonon scattering, whose calculated rates are unsure once they are so high, the mean width would be 8.2%. The solution itself came to 0.36 W/(m K), as a mean over directions. That and the figures below may be far off, and count as no values. In our tests, crystals that were too anharmonic mostly came out at 0.4 to 0.9 times their measured conductivities, but CuI at 4 times. The force constants were fitted to the forces in 52 randomly displaced supercells, with Born charges found by perturbation theory with r²SCAN.", "The heat capacity is 1.18 MJ/(m³ K). In displacements as large as classical thermal motion's, the cubic forces are 30% of the harmonic ones. The strongest bonds set that figure, which says little of a loosely held atom. Over all the modes, most of which carry little heat, the phonons' widths are on average 17.1% of their frequencies, and would be 8.2% without four-phonon scattering. Four-phonon collisions make 30% of the scattering of those that carry the heat.", "Half of the heat is carried by phonons below 27 cm⁻¹, and nine tenths below 78, in a spectrum that reaches 239 and whose widest gap runs from 83 to 118. Half is carried by free paths of over 2.3 nm, in modes that hold 2.7% of the heat capacity. Half is carried by phonons that are faster than 1.1 km/s, and half by those that live longer than 2.2 ps. These medians follow whichever modes still carry the heat, so more scattering can raise them.", "By frequency, in steps of 20 cm⁻¹ from zero, the shares of the heat are 35, 27, 23, 5, 0, 0, 3 and 2%, with 4% above 160. By branch, counted from the lowest at each wavevector, the first 6 carry 18, 20, 16, 2, 1 and 2%, and the other 24 together 40%.", "These are the 8 modes with the largest shares of the heat on this mesh of 729 wavevectors, each with its number of equivalent wavevectors, its frequency, speed and lifetime, and their joint share: branch 3 at q = (1/9, 1/9, 1/9), ×8, 15 cm⁻¹, 2.5 km/s, 12 ps, 8.3%; branch 1 at q = (1/9, 1/9, 1/9), ×8, 8 cm⁻¹, 1.4 km/s, 14 ps, 3.2%; branch 2 at q = (1/9, 1/9, 1/9), ×8, 8 cm⁻¹, 1.4 km/s, 14 ps, 3.2%; branch 1 at q = (1/3, 1/9, 1/9), ×24, 15 cm⁻¹, 1.3 km/s, 6.5 ps, 2.8%; branch 3 at q = (2/9, 0, 0), ×6, 16 cm⁻¹, 2.3 km/s, 6.2 ps, 2.8%; branch 2 at q = (1/3, 1/9, 1/9), ×24, 15 cm⁻¹, 1.3 km/s, 6.7 ps, 2.8%; branch 3 at q = (2/9, 2/9, 0), ×12, 23 cm⁻¹, 2.1 km/s, 3.8 ps, 2.2%; branch 2 at q = (2/9, 2/9, 0), ×12, 14 cm⁻¹, 1.4 km/s, 7.6 ps, 2.1%. The modes nearest Γ also stand for the longer waves that the mesh misses, so their shares, and those of the lowest frequencies, depend on the mesh. The four-phonon rates are sampled at random, so the lifetime and share of a mode that is scattered mostly that way can be far off.", "It would be 36% higher without four-phonon scattering, the same with one isotope of each element, and the same by relaxation times, which treat every collision as resisting the flow. Tunnelling between modes gives 44% of it, or 0.16 W/(m K), which is left out of the shares of the heat above. Our own correction for the longest sound waves, which phono3py's mesh samples poorly, gives 6% of the conductivity. In grains of 100 nm, whose walls scatter every phonon, it is 0.35 W/(m K), or 97% as much. That includes 0.16 W/(m K) of tunnelling, which was calculated again with the walls' scattering added to the modes' widths. Of the heat in those grains, tunnelling aside, half is carried below 29 cm⁻¹ and nine tenths below 120, and the lowest three branches carry 51%. Tunnelling isn't calculated again for the mean values without four-phonon scattering and with one isotope of each element, but is held at 0.16 W/(m K).", "By the fitted force constants, the lowest optical mode at Γ is 24 cm⁻¹, with 100% of its kinetic energy on Br; and the lowest mode of the waves that double the cell, at L, is 26 cm⁻¹, moving the atoms mostly across the wavevector, with 52% of its kinetic energy on Fr, 36% on Br and 12% on Bi. Under 40 cm⁻¹ the fit can be off by tens of cm⁻¹, and can hide a weak instability. A mode can be low because its atoms are heavy, so these shares needn't show which atom is held most loosely.", "At 300 K its phonons are strongly damped. Heat then also shifts their frequencies, which is left out, and can change the value by a third or more.", "A separate calculation of its harmonic spectrum, by frozen waves, found no imaginary mode at its own wavevectors."]}, "run_times": {"this_property": ["Drawing of randomly displaced supercells: 1 s on 4 vCPUs (AMD EPYC).", "r²SCAN+rVV10 single point, 46 runs: from 22 s (40 atoms, 2 k-points) to 3.1 min (50 atoms, 2 k-points) on 16 vCPUs, summing to 45 min.", "r²SCAN+rVV10 single point, 10 runs (30 atoms, 4 k-points): 56 s to 2.5 min each on 4 vCPUs, summing to 15 min.", "r²SCAN DFPT permittivity and Born charges with their ground state (10 atoms, 3×3×3 k-mesh, 4×4×4 k-mesh for the field's response in a reduced basis, 8×8×8 k-mesh for the sum of the electric susceptibility): 2.2 min on 4 vCPUs (AMD EPYC).", "phono3py and FourPhonon, phonon Boltzmann transport with three-phonon scattering and randomly sampled four-phonon processes, after a fit of force constants to given forces (10 atoms, 729 three-phonon q-points): 41 s on 16 vCPUs (Intel Xeon).", "Together these used 13 vCPU-hours."]}}